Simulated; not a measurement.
{"formula": "NiRh2Pt6", "space_group": "C2/m", "property": "magnetic moments under pressure", "method": {"name": "r²SCAN, from cells of slightly less and more volume with the shape and atoms relaxed, at 0 K", "program": "dft", "known_error": "In our tests of r²SCAN on three strongly magnetic metals, the net moment's fall with pressure was within 12% of the measured one in two of them, but three times too small in YFe₂, and in 29 crystals whose d ln m/d ln V was 1 or more, another meta-GGA found no magnetic order in half, and typically differed by a factor of two in the rest."}, "notes": ["The values leave out spin–orbit coupling.", "The remaining notes are on the crystal's structure and ground state.", "The magnetic orders were compared without spin–orbit coupling, which is strong on Rh, and can change which is lowest.", "r²SCAN can give a metal moments that are too large, or that the real one lacks, and can choose the wrong order."], "values": {"log_moment_slope_with_log_volume": 2.94, "hydrostatic_bulk_modulus_GPa": 247}, "structure": {"cell": {"a": 8.685, "b": 3.875, "c": 8.21, "beta": 108.22}, "sites": [["Ni", "2a", 0, 0, 0], ["Rh", "4i", 0.3351, 0, 0.4469], ["Pt", "4i", 0.0012, 0, 0.3297], ["Pt", "4i", 0.3333, 0, 0.1089], ["Pt", "4i", 0.3339, 0, 0.7778]], "relaxed_in": "r²SCAN", "starting_structure": "a calculated one from the Alexandria database"}, "ground_state": {"method": "r²SCAN", "program": "dft", "energy_above_hull_meV_per_atom": 17, "magnetic_order": "ferromagnetic"}, "notes_on_the_results": {"notes": ["With 2% less and more volume (steps of 0.02 in ln V), and the shape and atoms relaxed, in the same magnetic order, the pressure changes by +5.20 and −4.66 GPa, which is a bulk modulus of 247 GPa. Each 1% of volume changes a by 0.34%, b by 0.33% and c by 0.32%, and the angles too.", "The integral of the spin density's size, which is 0.57 μB per atom, changes by −5.66% when squeezed and by +6.09% when stretched, so d ln m/d ln V is 2.94. The net moment changes by −0.260 and +0.279 μB per formula unit."]}, "run_times": {"this_property": ["r²SCAN relaxation in a fixed cell, 9 runs (9 atoms, 675 k-points, spin-polarised): from 26 s (2 steps) to 2.4 min (3 steps) on 16 vCPUs, summing to 11 min."]}}